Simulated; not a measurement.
{"property": "capture of carriers at a defect's level", "host": "zinc-blende ZnS", "formula": "ZnS", "space_group": "F-43m", "defect": "a vacancy of Zn", "symbol": "v_Zn", "level": "(0/-1)", "series": ["Capture at the levels of v_Zn in zinc-blende ZnS", "Capture at the (0/-1) level of v_Zn in zinc-blende ZnS, alone and with a neighbouring defect", "Capture at the (0/-1) level of defects on a site of Zn in zinc-blende ZnS", "Capture at the (0/-1) level of a vacancy on a cation's site, in several hosts"], "method": "Every value is calculated by DFT, and not measured, in our plane-wave PAW DFT code. Each is under its method's name: the screened hybrid HSE06; DD-r²SCAN, which is r²SCAN with a share of 1/ε∞ = 0.184 of unscreened exact exchange; the middle-range hybrid HISS; or plain r²SCAN, whose gap is too narrow. The cell has 216 sites, on r²SCAN's lattice, with one mean-value k-point and smooth cutoffs centred on 300 eV (HSE06 and HISS) and 360 eV (DD-r²SCAN and r²SCAN). Each charge's start came from a search of many sites, shapes and spins in r²SCAN and HSE06, on an earlier build. HSE06 relaxed those starts. To find two states that a downhill path joins, one charge's structure is then given the other charge and relaxed. Each method relaxed both states at those spins, and followed each along the line through the minima, with closed shells kept unpolarised. Lower electronic states were searched for at both minima's structures, and not at the other points. The points take a looser SCF tolerance than the default, which moved a test's energy by under 0.2 meV. Where the carrier leaves its orbital on the defect, the difference of the two curves is extended as a straight line. Levels have Kumagai and Oba's correction (Phys. Rev. B 89, 195205), and count from that method's own band edges. The ions beyond the cell are added, as a second vibration that a point charge displaces, to the relaxation energies, Huang–Rhys factors, light, barriers and cross-sections. Cross-sections follow Alkauskas, Yan and Van de Walle (Phys. Rev. B 90, 075202), on each method's anharmonic curves. All take HSE06's electron–phonon coupling with the bands within 26 meV of the edge, uncorrected for the cell's charge, and a point charge's Sommerfeld factor at HSE06's harmonic mean mass. That analysis is by our own code. There is no spin–orbit coupling, dispersion term, vibrational entropy or narrowing of the gap by vibrations.", "lab_check": {"result": "This kind missed most of the marks that were set before it was compared with measurements. Only its levels passed. The figures are HSE06's, mostly for Si, Ge and GaN, and no gate oxide or silicon nitride was checked.", "levels": "Passed in HSE06 and DD-r²SCAN, and missed in the other two. 55 of 57 were found, and missed by 0.13 eV on average (10% of the gap), and by up to 0.67. DD-r²SCAN's missed by 0.13, HISS's by 0.18 and r²SCAN's by 0.28. Differences within a host missed by 0.14 eV, which is 90% of their mean size, though those over 0.2 eV had the right sign in 93% of pairs. The only three in oxides (Ga₂O₃ and ZnO) were all about 0.4 eV too shallow (34 to 71% of their depth). HSE06's gaps of GaN and AlN are 8% too narrow, and the other hybrids' 5 to 16% too wide. Oxides' gaps may be further off.", "relaxation_energies": "Missed. 20 were too large by 0.17 eV on average (53% of the measured mean), as an offset and not a factor, and the other hybrids' were larger still. In GaN about 0.07 eV of that comes from how the measured ones are defined. Changes within a host were good to 28%, and those over 0.1 eV had the right sign in 96% of pairs. Ten phonon energies were 37% too low, largely as they leave out the ions beyond the cell.", "light": "Missed. All 16 energies were too low, by 0.45 eV on average (17%; DD-r²SCAN's missed by 12% and HISS's by 11%) and by up to 1.3 in ZnO, though changes over 0.2 eV within a host all had the right sign. Ten widths in GaN were within 11% on average, but their order was unreliable.", "cross_sections": "Missed badly. 30 of 44 got a value. The 16 that release under three times their relaxation energy were off by a median factor of 10, and by up to 10⁵. The other 14 were off by a median factor of about 6,000, and by up to 10¹⁰ or more, nearly all too low, as were all 7 at attractive centres.", "barriers": "Missed. The cross-sections' own had a value for only 11, which missed by 0.02 eV on average, or as much as their size. Of the 16 classical barriers on the curves, 8 were under 0.1 eV, and the rest were 0.12 to 2.3 eV. So a high barrier or a small cross-section here doesn't show that the real capture is slow."}, "known_error": "A random sample, of 69 levels of 25 defects, was repeated in HSE06 in a cell about twice as large, at one k-point. In gaps over 2 eV the levels moved by 0.3% of the gap on average, the relaxation energies by 1.5% of their mean and the barriers by 5% of theirs. In narrower gaps those were 1.3%, 7% and 27%, the last mostly in a few cases. Cross-sections typically moved under twofold, but at worst by over 10⁵ (in Ge). By the later, fuller set of those repeats, about one in nine distances between the minima, and one in seven Huang–Rhys factors, moved by 10% or more. Searching 26 crossings in all coordinates changed their barriers by about 20% of their mean, and lowered 5 by over 0.1 eV. In a small cell, VASP's HSE06 repeated 172 sums of the two relaxation energies to 0.3% of their mean in the wider gaps, and to 0.5% in the narrower. In one more it ended in another electronic state, and was 55% higher. A barrier that rests on an extended curve is rough. Searching 61 defects again, with three times the random moves, found a lower state at 7 of their 183 stable charges (4%).", "definitions": "Q is the mass-weighted distance along the straight line from the higher charge's minimum (x = 0) to the lower's (x = 1). A charge's relaxation energy is its energy at the other's structure above its own minimum. Its phonon energy is from the cell's curvature along Q about that minimum, and its Huang–Rhys factor counts the phonons in its relaxation. A barrier on the curves is the least classical energy at which the two states meet, with the carrier at its band's edge. Tunnelling or a crossing off the line can make a real activation energy far lower, and a repulsive centre's field adds to it. Marcus's is (released − λ)²/4λ, for the mean relaxation energy λ, where the two are within twofold. A capture is inverted if it releases more than the final charge's relaxation energy. Light's energies are vertical ones, between the level and that band's edge. They're given where they lie in the gap and both charges keep the carrier on the defect, and don't show that it glows. A width is at half height, for a Gaussian. It takes one vibration along the line for all those in the cell, and so is narrower than they would give wherever soft and stiff ones both take part. A cross-section is for direct capture by many phonons alone, into one final structure, and is the coefficient over √(3kT/m), with the density-of-states mass. It leaves out capture through excited or hydrogen-like states, other vibrations, Auger capture and light, so a real one can be far larger. The carrier is taken to be in its band, though many oxides trap holes by themselves. A host's atom between the sites, with an empty site beside it, has sometimes just swung aside by about 1 Å, with its bonds whole. A small v is a vacancy.", "notes_with_values_in_HSE06_unless_they_name_another_method": ["Some of these results are doubtful; see the notes after them."], "band_gap_eV": {"HSE06": 3.38, "DD-r²SCAN": 3.94, "HISS": 3.92, "r²SCAN": 2.71}, "level_above_valence_band_eV": {"HSE06": 1.01, "DD-r²SCAN": 1.05, "HISS": 1.25, "r²SCAN": 0.15}, "distance_between_the_minima_u½Å": {"HSE06": 10.08, "DD-r²SCAN": 10.26, "HISS": 10.4, "r²SCAN": 10.22}, "longest_move_of_an_atom_Å": {"HSE06": 0.93, "DD-r²SCAN": 0.97, "HISS": 1.03, "r²SCAN": 0.82}, "part_of_each_relaxation_energy_from_ions_beyond_the_cell_eV": 0.08, "states": [{"charge": 0, "net_spin_μB": 0, "structure_in_HSE06": "A 4-fold site of Zn is empty. Of the host's other atoms, these have drawn together: S–S from 3.81 to 2.11 Å. Of the host's other atoms, these have drawn apart: Zn–S from 2.33 to 3.57 Å and Zn–S from 2.33 to 3.57 Å.", "relaxation_is_a_rough_one_from_an_extended_curve_in": "HSE06, DD-r²SCAN and r²SCAN", "relaxation_energy_eV": {"HSE06": 1.51, "DD-r²SCAN": 1.3, "HISS": 1.66, "r²SCAN": 1.34}, "phonon_energy_meV": {"HSE06": 43, "DD-r²SCAN": 44, "HISS": 49, "r²SCAN": 38}, "Huang_Rhys_factor": {"HSE06": 35.0, "DD-r²SCAN": 29.0, "HISS": 34.0, "r²SCAN": 35.0}}, {"charge": -1, "net_spin_μB": 1, "structure_in_HSE06": "A 4-fold site of Zn is empty.", "relaxation_energy_eV": {"HSE06": 2.41, "DD-r²SCAN": 2.61, "HISS": 2.65, "r²SCAN": 2.63}, "phonon_energy_meV": {"HSE06": 29, "DD-r²SCAN": 29, "HISS": 30, "r²SCAN": 32}, "Huang_Rhys_factor": {"HSE06": 81.0, "DD-r²SCAN": 88.0, "HISS": 87.0, "r²SCAN": 83.0}}], "electron_capture": {"reaction": "v_Zn(0) + e⁻ → v_Zn(-1)", "centre": "neutral", "energy_released_eV": {"HSE06": 2.37, "DD-r²SCAN": 2.89, "HISS": 2.67, "r²SCAN": 2.56}, "barrier_rests_on_an_extended_curve_in": "DD-r²SCAN", "barrier_on_the_curves_eV": {"HSE06": 0.0, "DD-r²SCAN": 0.03, "HISS": 0.0, "r²SCAN": 0.0}, "Marcus's_barrier_eV": {"HSE06": 0.02, "HISS": 0.03, "r²SCAN": 0.04}, "emitted_light_eV": {"DD-r²SCAN": 0.28}, "no_cross_section": "No usable electron–phonon coupling was obtained."}, "hole_capture": {"reaction": "v_Zn(-1) + h⁺ → v_Zn(0)", "centre": "attractive", "energy_released_eV": {"HSE06": 1.01, "DD-r²SCAN": 1.05, "HISS": 1.25, "r²SCAN": 0.15}, "barrier_rests_on_an_extended_curve_in": "DD-r²SCAN, HISS and r²SCAN", "barrier_on_the_curves_eV": {"HSE06": "not found, as the level stops moving", "DD-r²SCAN": "0.1 to 0.4, by where the extension begins"}, "Marcus's_barrier_eV": {"HSE06": 0.12, "HISS": 0.1, "r²SCAN": 0.42}, "absorbed_light_that_frees_the_carrier_eV": {"DD-r²SCAN": 3.65, "HISS": 3.9}, "doubts_on_the_cross_section": "An attractive centre often captures much faster through its hydrogen-like states.", "direct_multiphonon_cross_section_at_300_K_cm²": {"HISS": 5.3e-21, "r²SCAN": 4.3e-24}, "in_HSE06": {"coupling_eV_per_u½Å": 0.016, "coupling_taken_at": "v_Zn(0)", "Sommerfeld_factor_at_300_K": 12.0}}, "agreement_between_methods": {"the_level_lies": {"in the gap's lower half": "HSE06, DD-r²SCAN, HISS and r²SCAN"}, "the_lower_barrier_on_the_curves_is": {"the electron's": "HISS and r²SCAN"}, "the_electron's_capture_is": {"not inverted": "HSE06 and r²SCAN", "inverted": "DD-r²SCAN and HISS"}, "the_hole's_capture_is": {"not inverted": "HSE06, DD-r²SCAN, HISS and r²SCAN"}, "range_of_λ_among_the_hybrids_as_percent_of_its_mean": 10}, "atoms_in_HSE06": {"orbital_that_takes_the_carrier": "By Löwdin's projections at x = 0.5 and one k-point, which can make like atoms differ, it has 38% on S1 (mostly p) and 33% on S2 (mostly p), and 6% on the half of the atoms that is furthest from the defect.", "bonds_and_near_distances_that_change_most_Å_from_0_to_-1": ["S1–S2 2.108 → 3.755", "Zn4–S2 3.571 → 2.284", "Zn3–S1 3.570 → 2.349", "S3–S1 3.499 → 3.760", "S1–S4 3.501 → 3.755", "S4–S2 3.501 → 3.631", "Zn1–S2 2.383 → 2.266", "Zn2–S2 2.383 → 2.266", "Zn4–S5 2.249 → 2.357"], "shortest_distances_between_a_vacancy's_neighbours_Å": ["S–S 2.11 → 3.75 (3.81 in the perfect crystal)", "S–S 3.50 → 3.63 (3.81 in the perfect crystal)", "S–S 3.50 → 3.63 (3.81 in the perfect crystal)", "S–S 3.50 → 3.75 (3.81 in the perfect crystal)", "S–S 3.50 → 3.76 (3.81 in the perfect crystal)", "S–S 3.66 → 3.63 (3.81 in the perfect crystal)"], "columns": "atom | place at x = 0, in Å from the defect's middle | move to x = 1, in Å | moments at x = 0 and 1, in μB | Bader charges likewise", "nearest_atoms": ["S1 | -0.74 1.48 -0.74 | -0.65 -0.08 -0.66 | 0.00 0.62 | -0.50 -0.61", "S2 | 0.74 1.48 0.74 | 0.51 -0.17 0.51 | 0.00 0.04 | -0.49 -0.92", "S3 | -1.29 -1.31 1.29 | -0.01 0.05 -0.04 | 0.00 0.03 | -0.93 -0.93", "S4 | 1.30 -1.31 -1.30 | -0.04 0.05 -0.02 | 0.00 0.04 | -0.93 -0.92", "Zn1 | 2.58 2.74 -0.11 | 0.08 -0.11 0.17 | 0.00 0.00 | 0.97 0.97", "Zn2 | -0.11 2.74 2.58 | 0.17 -0.11 0.08 | 0.00 0.00 | 0.97 0.97", "Zn3 | -2.93 -0.32 -2.92 | 0.24 0.24 0.24 | 0.00 0.02 | 0.96 0.98", "Zn4 | 2.93 -0.32 2.93 | -0.32 0.38 -0.32 | 0.00 0.01 | 0.96 0.97", "S5 | 4.05 -1.38 1.29 | -0.03 0.04 0.04 | 0.00 0.00 | -0.97 -0.98"]}, "curves_in_HSE06": {"columns": "x | Q in u½Å | the cell's energy in eV above its own minimum, of v_Zn(0) | of v_Zn(-1). Brackets mark a point that the curve leaves out, as one charge's electrons are changing their state there or before it, and a dash one that wasn't obtained.", "points": ["-0.27 | -2.68 | 2.673 | –", "-0.21 | -2.14 | 1.456 | –", "-0.15 | -1.54 | 0.627 | –", "-0.11 | -1.14 | 0.306 | (3.175)", "0.00 | 0.00 | 0.000 | 2.329", "0.12 | 1.26 | 0.203 | 1.699", "0.25 | 2.52 | 0.600 | 1.272", "0.38 | 3.78 | 0.992 | 0.979", "0.50 | 5.04 | 1.262 | 0.753", "0.62 | 6.30 | 1.346 | 0.542", "0.75 | 7.56 | (1.264) | 0.320", "0.88 | 8.82 | (1.112) | 0.108", "1.00 | 10.08 | (1.034) | 0.000", "1.15 | 11.63 | (1.351) | 0.307", "1.21 | 12.18 | (1.670) | 0.626", "1.29 | 13.01 | (2.494) | 1.451", "1.36 | 13.75 | (3.709) | 2.666"]}, "host_crystal": {"primitive_cell_Å": ["2.6951 -2.6951 0.0000", "-2.6951 0.0000 -2.6951", "2.6951 2.6951 0.0000"], "supercell_matrix": [[-3, 0, 3], [-3, 0, -3], [-3, -6, -3]], "nearest_image_Å": 16.2, "means_over_directions_in_r²SCAN": {"optical_permittivity": 5.43, "static_permittivity": 8.53, "mean_longitudinal_optical_phonon_meV": 42}, "masses_of_one_band_and_valley_in_HSE06": {"electron": {"density_of_states": 0.2, "harmonic_mean": 0.2}, "hole": {"density_of_states": 1.0, "harmonic_mean": 0.39}}}, "notes_on_the_results": {"notes_with_values_in_HSE06_unless_they_name_another_method": ["In r²SCAN the search's lowest v_Zn(0) had a net spin of 2 μB, but that method's values here are at HSE06's spin.", "At the other charge's structure v_Zn(0) has a lower electronic state than the one whose values are given: by 0.71 eV in HISS (net spin 2 μB).", "v_Zn(-1) is never the lowest charge (a negative U), by at least 0.07 eV: 0 and -2 are equal at 0.94 eV from the valence band's edge.", "In HSE06 the level stops moving along the line before it reaches the valence band. An excited state, which an extended curve may follow, or other motions could still take it there, so this doesn't show that holes are captured slowly.", "In HSE06 and r²SCAN an atom moves by over 0.6 Å, so one straight vibration describes the change only roughly.", "In DD-r²SCAN and HISS a curve has a hump between the minima, so the straight line is a poor path, and its barriers, phonon energies and cross-sections may be far off.", "In HISS the relaxation energy of v_Zn(0) is from a calculated point that the curves leave out, where the carrier has partly spread. The extended curve passes above it, at 2.01 eV, since the spreading lowers that point and the extension can overshoot, so the hole's barrier is rough.", "In r²SCAN v_Zn(-1) has a partly filled level, so its values are less sure."]}, "run_times": ["HSE06 relaxation and search for lower electronic states in our DFT code, 3 runs (215 atoms): 24 to 53 s each on one H100.", "HSE06 in our DFT code: both charges' relaxations, the points of both curves, and the searches for lower electronic states (215 atoms): 280 s on one H100.", "HSE06 relaxation of the perfect supercell, and band edges in the primitive cell, in our DFT code (216 atoms): 21 s on one H200.", "HSE06 electron–phonon couplings with the band edges in our DFT code (215 atoms): 76 s on one H100.", "DD-r²SCAN in our DFT code: both charges' relaxations, the points of both curves, and the searches for lower electronic states (215 atoms): 458 s on one H100.", "DD-r²SCAN relaxation of the perfect supercell, and band edges in the primitive cell, in our DFT code (216 atoms): 14 s on one H200.", "HISS in our DFT code: both charges' relaxations, the points of both curves, and the searches for lower electronic states (215 atoms): 372 s on one H100.", "HISS relaxation of the perfect supercell, and band edges in the primitive cell, in our DFT code (216 atoms): 30 s on one H200.", "r²SCAN in our DFT code: both charges' relaxations, the points of both curves, and the searches for lower electronic states (215 atoms): 2,280 s on 32 vCPUs (AMD EPYC 9755).", "r²SCAN relaxation of the perfect supercell, and band edges in the primitive cell, in our DFT code (216 atoms): 44 s on 32 vCPUs (Intel Xeon)."]}